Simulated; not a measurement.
{"material": "amorphous Al₇₂Si₁₈Y₁₀ oxide", "family": "silicate glasses and oxynitrides", "design": {"base": "Al", "second": "Si", "second_percent": 18, "third": "Y", "third_percent": 10, "fourth": null, "fourth_percent": 0, "nitrogen": 0}, "nominal_atomic_percent": {"Al": 27.8, "O": 61.39, "Si": 6.95, "Y": 3.86}, "method": "One cell of this glass, which learned potentials quenched from the melt and DFT then relaxed. One cell's values scatter about the glass's. Springs kept the hot anions from pairing. So fast a quench leaves more disorder than a real glass has, and the composition may really crystallise or unmix. VASP then calculated the cells in r²SCAN+rVV10 at one k-point, without spin. A cell counts as relaxed if no force is over 0.15 eV/Å. A learned potential proposes how the ions follow a strain or a field, and directions in which it slides are pinned. That can leave one cell's modulus a fifth too high. The moduli are Voigt's averages, an upper bound. Neighbours are counted within 1.32 times the cation's usual distance to its three nearest anions, and their means are over the cations. The mean bond length averages each kind of bond's median. The formation energy is from the elements' crystals and molecules, whose runs had their own cutoff and k-meshes, with no correction. The electrons' responses are plain r²SCAN's. The spectrum is of independent electrons on a finer mesh, with the empty bands raised by HSE06's shift. Tauc's line is fitted where α is 30,000 to 200,000 per cm, and no gap is given where it ends well below the cells' lowest transitions. The index is at 633 nm, from ε∞ in a finite field, with that spectrum's dispersion.", "check_against_measurements": {"summary": "Against measurements on dense films and bulk glasses of oxides and oxynitrides, this method's mean error, and its root-mean-square error in a change, were: density 1% low and 5% (45 cases); Young's modulus 18% low and 21% (29 cases); index 1% high and 3% (34 cases); dielectric constant κ 3% low and 37% (76 cases); Tauc gap 13% low and 23% (31 cases, and 1 with no value). Over amorphous materials of all sorts, they were 1% high and 2% for 50 bond lengths, and 1% high and 13% for 53 coordination numbers. No formation energy or thermal conductivity was compared.", "properties": {"density": {"bar": "met", "least_change_taken_as_resolved": "12%"}, "Young's modulus": {"bar": "missed, with an error in a change of 21% (23% among films), against a bar of 11% and 64% for predicting no change", "least_change_taken_as_resolved": "26%"}, "refractive index": {"bar": "missed, with an error in a change of 4.1% among films, against a bar of 3.5% and 19% for predicting no change", "least_change_taken_as_resolved": "7%"}, "dielectric constant κ": {"bar": "missed, with an error in a change of 37% (45% among films), against a bar of 15% and 90% for predicting no change", "least_change_taken_as_resolved": "45%"}, "Tauc gap": {"bar": "missed, with an error in a change of 23%, against a bar of 9% and 39% for predicting no change", "least_change_taken_as_resolved": "26%"}, "mean bond length": {"bar": "missed, with an error in a change of 2.7% among films, against a bar of 2% and 22% for predicting no change", "least_change_taken_as_resolved": "4%"}, "mean coordination number": {"bar": "missed, with an error in a change of 13% (15% among films), against a bar of 10% and 69% for predicting no change", "least_change_taken_as_resolved": "17%"}}}, "atoms_in_the_cell": {"Al": 28, "O": 62, "Si": 7, "Y": 4}, "density_g_per_cm3": 3.174, "youngs_modulus_gpa": 110.402, "mean_coordination": 4.641, "mean_bond_length_angstrom": 1.85, "formation_energy_ev_per_atom": -3.229, "static_dielectric_constant": 8.508, "refractive_index": 1.658, "tauc_gap_ev": 6.027, "bulk_modulus_gpa": 86.089, "shear_modulus_gpa": 42.916, "electronic_dielectric_constant": 2.706, "hse06_gap_between_levels_at_gamma_ev": 5.669, "failures": [], "structure_from_the_learned_potential": {"cubic_cell_side_angstrom": 10.646, "positions_angstrom": {"Al": [[8.409, 0.006, 3.778], [2.409, 0.069, 5.207], [7.649, 5.754, 3.552], [10.205, 6.459, 7.202], [3.536, 5.279, 7.408], [10.451, 8.926, 1.289], [2.736, 3.029, 3.199], [7.754, 8.688, 2.131], [8.014, 9.857, 10.083], [2.72, 6.116, 4.566], [5.111, 4.508, 3.267], [3.577, 2.168, 0.345], [8.204, 2.826, 3.125], [8.148, 1.394, 6.551], [6.197, 6.16, 5.896], [9.764, 1.508, 1.312], [9.139, 4.896, 1.098], [0.355, 9.399, 8.931], [3.844, 5.415, 0.19], [2.667, 7.884, 1.978], [8.484, 7.038, 9.768], [2.482, 8.088, 7.107], [1.118, 3.656, 0.826], [2.35, 0.471, 8.46], [5.634, 6.809, 8.582], [9.934, 1.485, 9.361], [6.236, 6.287, 1.063], [0.054, 4.838, 3.548]], "O": [[4.52, 9.876, 10.33], [4.241, 10.42, 5.266], [2.25, 1.116, 6.774], [5.031, 5.134, 1.609], [1.18, 7.021, 7.644], [7.832, 5.557, 5.358], [8.875, 3.209, 1.506], [9.492, 3.747, 4.329], [9.32, 1.335, 3.027], [9.223, 9.296, 8.72], [0.164, 2.379, 0.062], [9.874, 4.791, 6.741], [4.415, 0.082, 7.861], [6.929, 1.532, 3.106], [6.614, 0.438, 6.478], [7.853, 5.793, 0.283], [1.895, 9.099, 5.778], [9.313, 5.676, 2.738], [2.781, 9.609, 1.521], [3.343, 4.634, 3.844], [4.572, 8.193, 8.22], [3.106, 7.581, 3.681], [2.466, 2.096, 4.675], [8.738, 8.361, 0.468], [7.068, 9.471, 3.617], [4.854, 8.138, 1.791], [7.789, 2.988, 5.954], [8.887, 0.66, 10.627], [0.941, 6.022, 4.481], [4.59, 2.189, 6.303], [5.553, 5.958, 4.288], [4.906, 0.038, 2.421], [2.537, 1.618, 1.857], [5.355, 5.538, 7.337], [1.098, 3.709, 2.631], [3.244, 6.621, 6.226], [3.019, 1.597, 9.529], [2.113, 9.322, 8.356], [2.719, 6.593, 0.82], [4.597, 2.721, 3.154], [6.972, 4.177, 3.168], [6.279, 7.893, 5.933], [9.343, 9.243, 2.811], [1.556, 10.473, 3.688], [8.892, 1.7, 8.047], [0.598, 0.482, 8.861], [6.768, 9.656, 0.91], [5.324, 6.375, 10.218], [0.587, 8.504, 10.392], [8.866, 0.101, 5.494], [9.806, 6.387, 8.929], [7.306, 7.253, 8.496], [3.17, 5.496, 9.089], [0.862, 7.937, 2.287], [2.891, 3.824, 0.548], [6.691, 9.795, 8.863], [0.123, 5.048, 0.455], [7.114, 7.053, 2.452], [9.607, 7.721, 6.1], [0.387, 0.066, 1.381], [5.258, 1.987, 0.813], [2.693, 3.926, 6.733]], "Si": [[5.039, 0.635, 6.429], [1.852, 0.121, 2.114], [2.985, 2.485, 6.171], [5.099, 9.613, 1.171], [5.494, 1.582, 2.364], [5.086, 9.617, 8.851], [8.784, 4.216, 5.749]], "Y": [[1.222, 6.503, 9.831], [5.162, 8.519, 4.118], [0.358, 8.312, 4.375], [7.945, 8.982, 6.881]]}}, "structure_relaxed_by_dft": {"cubic_cell_side_angstrom": 10.636, "positions_angstrom": {"Al": [[8.384, 10.613, 3.771], [2.405, 0.102, 5.209], [7.615, 5.755, 3.544], [10.274, 6.436, 7.17], [3.525, 5.302, 7.397], [10.423, 8.911, 1.296], [2.738, 3.04, 3.201], [7.704, 8.648, 2.11], [7.968, 9.849, 10.08], [2.716, 6.11, 4.564], [5.122, 4.498, 3.253], [3.58, 2.168, 0.348], [8.209, 2.812, 3.145], [8.131, 1.392, 6.545], [6.188, 6.156, 5.885], [9.745, 1.503, 1.322], [9.177, 4.869, 1.092], [0.32, 9.417, 8.938], [3.864, 5.417, 0.195], [2.712, 7.899, 1.975], [8.503, 7.038, 9.725], [2.527, 8.084, 7.111], [1.136, 3.644, 0.822], [2.329, 0.467, 8.458], [5.632, 6.796, 8.565], [9.902, 1.505, 9.361], [6.336, 6.119, 0.992], [0.054, 4.84, 3.549]], "O": [[4.476, 9.845, 10.326], [4.237, 10.466, 5.261], [2.227, 1.133, 6.782], [5.061, 5.065, 1.569], [1.289, 6.913, 7.601], [7.833, 5.557, 5.352], [8.883, 3.196, 1.524], [9.493, 3.74, 4.32], [9.307, 1.313, 3.037], [9.185, 9.313, 8.719], [0.157, 2.377, 0.069], [9.876, 4.774, 6.736], [4.373, 0.07, 7.854], [6.924, 1.517, 3.125], [6.59, 0.462, 6.505], [7.916, 5.719, 0.209], [1.939, 9.113, 5.791], [9.303, 5.664, 2.73], [2.76, 9.632, 1.498], [3.359, 4.648, 3.826], [4.526, 8.168, 8.208], [3.047, 7.597, 3.705], [2.464, 2.108, 4.678], [8.687, 8.343, 0.445], [7.04, 9.422, 3.617], [4.746, 8.17, 1.869], [7.776, 2.977, 5.917], [8.853, 0.663, 10.624], [0.942, 6.002, 4.503], [4.562, 2.223, 6.348], [5.597, 5.954, 4.251], [4.872, 0.055, 2.446], [2.524, 1.637, 1.861], [5.356, 5.523, 7.325], [1.107, 3.72, 2.633], [3.314, 6.635, 6.182], [3.012, 1.589, 9.528], [2.069, 9.303, 8.359], [2.74, 6.594, 0.827], [4.595, 2.722, 3.161], [6.978, 4.161, 3.151], [6.262, 7.89, 5.941], [9.304, 9.213, 2.785], [1.555, 10.478, 3.691], [8.876, 1.729, 8.036], [0.579, 0.502, 8.86], [6.709, 9.632, 0.918], [5.356, 6.405, 10.223], [0.548, 8.504, 10.384], [8.831, 0.088, 5.493], [9.849, 6.438, 8.887], [7.305, 7.236, 8.469], [3.225, 5.49, 9.094], [0.879, 7.942, 2.274], [2.904, 3.823, 0.553], [6.651, 9.769, 8.861], [0.158, 5.044, 0.44], [7.097, 6.994, 2.364], [9.66, 7.722, 6.104], [0.362, 0.07, 1.389], [5.26, 1.974, 0.819], [2.654, 3.964, 6.717]], "Si": [[5.02, 0.667, 6.445], [1.83, 0.139, 2.112], [2.954, 2.51, 6.184], [5.036, 9.61, 1.194], [5.49, 1.578, 2.377], [5.048, 9.596, 8.849], [8.78, 4.21, 5.742]], "Y": [[1.257, 6.52, 9.822], [5.1, 8.545, 4.157], [0.42, 8.313, 4.365], [7.958, 8.955, 6.861]]}}, "run_times": ["melt and quench on the learned potential PET-MAD-S 1.6 (with VASP's single points, to correct its pressure), 6 runs (101 atoms): 6,396 to 10,352 s each on 4 vCPUs (AMD EPYC).", "r²SCAN+rVV10 relaxation in VASP, 6 runs (101 atoms): 193 to 562 s each on 16 vCPUs (AMD EPYC, Intel Xeon).", "r²SCAN response to a field in VASP, 4 runs (101 atoms): 478 to 968 s each on 16 vCPUs (AMD EPYC, Intel Xeon).", "r²SCAN+rVV10 force constants in VASP, 4 runs (101 atoms): 364 to 663 s each on 16 vCPUs (AMD EPYC).", "r²SCAN+rVV10 elastic constants in VASP, 6 runs (101 atoms): 318 to 957 s each on 16 vCPUs (AMD EPYC, Intel Xeon).", "HSE06 levels in VASP, 4 runs (101 atoms): 87 to 230 s each on 16 vCPUs (AMD EPYC, Intel Xeon).", "r²SCAN optical spectrum in VASP, 4 runs (101 atoms): 315 to 753 s each on 16 vCPUs (AMD EPYC)."]}